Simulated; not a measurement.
{"formula": "C13H13CuKN2O3S", "space_group": "P-1", "property": "relaxed structure and formation energy", "method": {"name": "r²SCAN+rVV10", "program": "dft", "known_error": "On molecular and organic crystals with hydrogen in our tests, none with a Hubbard U, it put 14 formation energies 0.1 eV per atom below their measured enthalpies, and made volumes 5% too small, on average. Its competing phases and elements may have used any of our builds. Put on one zero, their energies agreed within 0.13 meV per atom in nine of ten, but about one magnetic run in fifty ended in another state."}, "notes": ["The hull is built from a list of measured and predicted phases of these elements, in the same method. Most of those were relaxed by a learned potential and then loosely by DFT, which in a few left the potential's cell as it was.", "In our tests the cohesive energies of 22 transition metals missed by 0.4 eV per atom on average, and a compound carries its elements' errors in proportion.", "The formation energy leaves out zero-point energy, which matters with so much hydrogen.", "An organic compound can lie far above the hull and still keep, since its bonds change only over high barriers.", "The groups are judged by their atoms' distances, and leave out bonds to metals.", "A label such as C1 counts that element's sites, in the structure's order.", "Our list of phases has no other structure of this formula, so none was compared.", "r²SCAN binds monovalent Cu in oxides too weakly against divalent Cu and the metal, by about 0.1 eV for each Cu atom in our test against measurement. So it makes Cu₂O unstable against CuO and Cu, though the real one is stable.", "Without a U, the gap in r²SCAN+rVV10 of a compound with moments on an open d shell can be several times too narrow.", "r²SCAN+rVV10 can choose the wrong magnetic order, or give one to a crystal that really has none."], "caution": "Some of these results are doubtful; see the notes after them.", "structure": {"cell": {"a": 8.367, "b": 9.53, "c": 9.872, "alpha": 75.9, "beta": 72.57, "gamma": 69.68}, "sites": [["K", "2i", 0.1221, 0.1694, 0.4312], ["Cu", "2i", 0.3299, 0.4485, 0.4163], ["C", "2i", 0.0393, 0.4315, 0.6691], ["C", "2i", 0.0352, 0.9254, 0.8373], ["C", "2i", 0.1035, 0.7728, 0.8311], ["C", "2i", 0.1418, 0.0195, 0.7664], ["C", "2i", 0.2773, 0.709, 0.7564], ["C", "2i", 0.2909, 0.7523, 0.3897], ["C", "2i", 0.3129, 0.9615, 0.6929], ["C", "2i", 0.3293, 0.2221, 0.9465], ["C", "2i", 0.3314, 0.5494, 0.7557], ["C", "2i", 0.3752, 0.7634, 0.0602], ["C", "2i", 0.3875, 0.8043, 0.686], ["C", "2i", 0.4744, 0.6951, 0.2942], ["C", "2i", 0.4844, 0.7921, 0.1433], ["O", "2i", 0.2098, 0.6537, 0.4559], ["O", "2i", 0.2267, 0.8881, 0.4008], ["O", "2i", 0.4503, 0.2442, 0.3841], ["N", "2i", 0.159, 0.3773, 0.5788], ["N", "2i", 0.4871, 0.4678, 0.7016], ["H", "2i", 0.0245, 0.6969, 0.8855], ["H", "2i", 0.0976, 0.0277, 0.1035], ["H", "2i", 0.0889, 0.1403, 0.7696], ["H", "2i", 0.2281, 0.495, 0.8052], ["H", "2i", 0.2466, 0.2057, 0.8882], ["H", "2i", 0.2417, 0.77, 0.1229], ["H", "2i", 0.2666, 0.332, 0.9832], ["H", "2i", 0.3326, 0.1366, 0.0431], ["H", "2i", 0.3682, 0.846, 0.9621], ["H", "2i", 0.3949, 0.0349, 0.6375], ["H", "2i", 0.4338, 0.6507, 0.0287], ["H", "2i", 0.426, 0.9079, 0.1679], ["H", "2i", 0.4337, 0.2859, 0.6577], ["S", "2i", 0.125, 0.4976, 0.2067]], "relaxed_in": "r²SCAN+rVV10", "before_relaxation": {"source": "a measured one from the Crystallography Open Database", "space_group": "P-1", "cell": {"a": 8.475, "b": 9.536, "c": 10.121, "alpha": 76.13, "beta": 72.38, "gamma": 69.92}, "sites": [["K", "2i", 0.1207, 0.1708, 0.4366], ["Cu", "2i", 0.3282, 0.4552, 0.413], ["C", "2i", 0.0398, 0.4373, 0.6654], ["C", "2i", 0.0485, 0.9247, 0.8307], ["C", "2i", 0.1127, 0.7727, 0.8251], ["C", "2i", 0.1566, 0.0161, 0.7625], ["C", "2i", 0.2831, 0.7067, 0.7529], ["C", "2i", 0.2932, 0.7593, 0.3832], ["C", "2i", 0.3244, 0.9553, 0.6909], ["C", "2i", 0.3296, 0.2243, 0.9491], ["C", "2i", 0.3337, 0.5465, 0.7542], ["C", "2i", 0.3783, 0.7592, 0.0611], ["C", "2i", 0.3939, 0.7993, 0.6841], ["C", "2i", 0.4761, 0.7006, 0.2892], ["C", "2i", 0.4862, 0.7923, 0.14], ["O", "2i", 0.2126, 0.6614, 0.4483], ["O", "2i", 0.2324, 0.8947, 0.3921], ["O", "2i", 0.445, 0.2515, 0.3862], ["N", "2i", 0.1572, 0.3884, 0.5766], ["N", "2i", 0.4866, 0.4639, 0.7033], ["H", "2i", 0.0398, 0.7101, 0.8715], ["H", "2i", 0.0672, 0.0329, 0.1201], ["H", "2i", 0.1137, 0.1217, 0.7655], ["H", "2i", 0.2464, 0.4971, 0.7964], ["H", "2i", 0.2594, 0.211, 0.8945], ["H", "2i", 0.2609, 0.7684, 0.1201], ["H", "2i", 0.2797, 0.3251, 0.9769], ["H", "2i", 0.3313, 0.1475, 0.033], ["H", "2i", 0.3731, 0.8316, 0.9744], ["H", "2i", 0.3951, 0.02, 0.645], ["H", "2i", 0.4318, 0.6564, 0.0382], ["H", "2i", 0.4341, 0.9011, 0.1519], ["H", "2i", 0.4387, 0.2824, 0.6707], ["S", "2i", 0.1249, 0.4951, 0.2109]]}}, "values": {"formation_energy_eV_per_atom": -0.281, "energy_above_hull_meV_per_atom": 183, "cohesive_energy_eV_per_atom": 4.89, "band_gap_eV": 1.63, "gap_is_direct": true, "least_direct_gap_eV": 1.63, "density_g_per_cm3": 1.81, "volume_Å3_per_atom": 10.23, "magnetic_order": "ferromagnetic", "kind_of_order_is_decided_in_this_method": false, "net_moment_μB_per_formula_unit": 1.0, "covalent_groups_of_non_metals_per_formula_unit": {"CNS": 1, "C12H13NO3": 1}, "dimensions_of_bonding": 1, "is_polar": false, "nearest_neighbours_Å": {"C–H": 1.08, "C–N": 1.18, "C–O": 1.24, "C–C": 1.38, "C–S": 1.61, "Cu–O": 1.91, "K–O": 2.58}, "neighbours": {"K": "4 O at 2.58 to 3.06 Å, 1 N at 2.87 Å, 3 C (1 at 3.29, 1 at 3.30 and 1 at 3.31 Å) and 1 S at 3.37 Å [2 more C at 3.48 to 3.56 Å]", "Cu": "2 O at 1.91 and 1.94 Å and 2 N at 1.91 and 1.96 Å [CuO₂N₂ square, angles 84 to 96°]", "C1": "1 N at 1.18 Å and 1 S at 1.61 Å (N–C–S 179°)", "C2, C3 and C7": "1 H at 1.08 to 1.09 Å and 2 C at 1.38 to 1.42 Å (C–C–C 119 to 122°)", "C4": "1 H at 1.09 Å, 2 C at 1.38 and 1.40 Å (C–C–C 121°) and 1 K at 3.30 Å", "C5": "3 C (1 at 1.41 and 2 at 1.43 Å)", "C6": "2 O at 1.24 and 1.28 Å (123° apart) and 1 C at 1.53 Å", "C8 and C10": "3 H at 1.09 Å and 1 C at 1.52 Å", "C9": "1 H at 1.09 Å, 1 N at 1.29 Å and 1 C at 1.43 Å (N–C–C 126°)", "C11": "1 O at 1.30 Å and 2 C at 1.42 and 1.43 Å", "C12": "1 H at 1.10 Å, 1 N at 1.46 Å and 2 C at 1.53 and 1.55 Å", "C13": "1 H at 1.10 Å and 3 C (2 at 1.52 and 1 at 1.55 Å)", "O1 and O3": "1 C at 1.28 to 1.30 Å, 1 Cu at 1.91 to 1.94 Å (C–O–Cu 116 to 125°) and 1 K at 2.76 to 2.95 Å", "O2": "1 C at 1.24 Å and 2 K at 2.58 and 3.06 Å", "N1": "1 C at 1.18 Å, 1 Cu at 1.96 Å (C–N–Cu 137°) and 1 K at 2.87 Å", "N2": "2 C at 1.29 and 1.46 Å (121° apart) and 1 Cu at 1.91 Å", "H1, H2, H3, H4, H5, H6, H7, H8, H9, H10, H11, H12 and H13": "1 C at 1.08 to 1.10 Å", "S": "1 C at 1.61 Å and 1 K at 3.37 Å"}, "shortest_distances_of_other_pairs_Å": {"K–Cu": 3.6}, "lowest_mixture_of_other_formulas": [{"formula": "NH3·H2O", "space_group": "Pbca", "share_of_atoms": 0.386, "formation_energy_eV_per_atom": -0.675}, {"formula": "C", "share_of_atoms": 0.357}, {"formula": "CH4", "space_group": "I-43m", "share_of_atoms": 0.092, "formation_energy_eV_per_atom": -0.258, "structure_is_from": "the Materials Project"}, {"formula": "K4(CO3)2·3H2O", "space_group": "C2/c", "share_of_atoms": 0.077, "formation_energy_eV_per_atom": -1.595, "structure_is_from": "the Materials Project"}, {"formula": "KCu2S2", "space_group": "I4/mmm", "share_of_atoms": 0.073, "formation_energy_eV_per_atom": -0.705, "structure_is_from": "the Materials Project"}, {"formula": "NH3", "space_group": "P2_13", "share_of_atoms": 0.015, "formation_energy_eV_per_atom": -0.365, "structure_is_from": "the Materials Project"}], "energy_above_that_mixture_meV_per_atom": 183}, "measured": ["Measured at 120 K: a = 8.475 Å, b = 9.536 Å, c = 10.121 Å, α = 76.13°, β = 72.38° and γ = 69.92° (Acta Crystallographica C, 2003; COD 2013236). The relaxed volume is 3.9% smaller. In the measured cell, the relaxed fractional coordinates put every atom but H within 0.12 Å of its measured place, and every H within 0.26 Å. A measured place of H is often rough, above all where it was found with X-rays, which hardly see H and put it too near the atom that it is bonded to."], "notes_on_the_results": {"notes": ["DFT reaches this structure both by itself and after a learned potential has taken the relaxation's first steps. No distortion of lower symmetry was looked for, except any that an order of spins or orbitals brings, so the crystal may be unstable against one.", "The lowest orders that were compared lie within 1 meV per magnetic atom of each other, so in this method the crystal would order only below about 10 K, if at all, unless other pairs of spins couple more strongly.", "The strongest bonds, judged by their lengths, form chains, and the shortest contact between those is H–H at 2.23 Å. Between atoms other than H it is C–O at 3.23 Å.", "The formation energy is relative to bcc K, fcc Cu, graphite, O₂ molecules, N₂ molecules, H₂ molecules and orthorhombic S₈.", "The magnetic order is undecided, since the lowest states are too close to rank with confidence.", "The band gap is direct, at a point near k = (0.2, 0.12, 0.45). Both edges of the gap belong to the minority spin. The conduction bands are as low at Γ, to within 0.01 eV. Here k is in the reciprocal axes of the conventional cell."]}, "run_times": {"relaxation_and_ground_state": ["The learned potential PET-MAD, first guess at the structure, which DFT may not use (68 atoms): 42 s on 4 vCPUs (AMD EPYC).", "r²SCAN+rVV10 single point, 25 runs: from 10 s (68 atoms, 12 k-points, light settings) to 25 s (68 atoms, 18 k-points, spin-polarised) on 16 vCPUs (AMD EPYC), summing to 7.8 min.", "r²SCAN+rVV10 relaxation, 4 runs (68 atoms, spin-polarised): from 62 s to 1.8 min (both of those: 60 k-points, 2 steps) on 16 vCPUs (AMD EPYC), summing to 5.4 min.", "r²SCAN+rVV10 single point with band energies, 2 runs (68 atoms, 60 k-points, spin-polarised): 83 s (bands at 61 k-points) and 1.7 min (bands at 71 k-points) on 16 vCPUs (AMD EPYC).", "Together these used 4.4 vCPU-hours."]}}